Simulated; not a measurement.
{"formula": "CuGaF6", "space_group": "R-3", "property": "relaxed structure and formation energy", "method": {"name": "r²SCAN", "program": "dft", "known_error": "On oxides and halides in our tests, it missed measured formation enthalpies by 0.07 eV per atom and volumes by 1% on average. Its competing phases and elements may have used any of our builds. Put on one zero, their energies agreed within 0.13 meV per atom in nine of ten, but about one magnetic run in fifty ended in another state."}, "notes": ["A learned potential took the relaxation's first steps, and DFT finished it. No distortion of lower symmetry was looked for, except any that an order of spins or orbitals brings, so the crystal may be unstable against one.", "The hull is built from a list of measured and predicted phases of these elements, in the same method. Most of those were relaxed by a learned potential and then loosely by DFT, which in a few left the potential's cell as it was.", "In our tests the cohesive energies of 22 transition metals missed by 0.4 eV per atom on average, and a compound carries its elements' errors in proportion.", "The formation energy is relative to fcc Cu, α-Ga and F₂ molecules.", "Our list of phases has no other structure of this formula, so none was compared.", "Its gap is called direct or indirect in the zone of the magnetic cell, which is twice as large as the crystal's primitive cell and folds its bands.", "r²SCAN can choose the wrong magnetic order, or give one to a crystal that really has none."], "caution": "Some of these results are doubtful; see the notes after them.", "structure": {"cell": {"a": 4.853, "c": 13.079}, "sites": [["Cu", "3a", 0, 0, 0], ["Ga", "3b", 0, 0, 0.5], ["F", "18f", 0.0009, 0.3669, 0.7501]], "relaxed_in": "r²SCAN", "before_relaxation": {"source": "a calculated one, made by putting other elements into a structure from the Materials Project or the Crystallography Open Database and relaxing it with the learned potential PET-OMat", "space_group": "R-3", "cell": {"a": 5.044, "c": 13.163}, "sites": [["Cu", "3a", 0, 0, 0], ["Ga", "3b", 0, 0, 0.5], ["F", "18f", 0.0001, 0.3762, 0.7503]]}}, "values": {"formation_energy_eV_per_atom": -2.262, "energy_above_hull_meV_per_atom": 21, "cohesive_energy_eV_per_atom": 3.76, "band_gap_eV": 2.04, "gap_is_direct": false, "least_direct_gap_eV": 2.06, "density_g_per_cm3": 4.62, "volume_Å3_per_atom": 11.12, "magnetic_order": "antiferromagnetic", "kind_of_order_is_decided_in_this_method": true, "net_moment_μB_per_formula_unit": 0.0, "dimensions_of_bonding": 3, "is_polar": false, "nearest_neighbours_Å": {"Cu–F": 1.89, "Ga–F": 1.89}, "neighbours": {"Cu": "6 F at 1.89 Å [CuF₆ octahedron]", "Ga": "6 F at 1.89 Å [GaF₆ octahedron]", "F": "1 Cu at 1.89 Å and 1 Ga at 1.89 Å (Cu–F–Ga 140°)"}, "shortest_distances_of_other_pairs_Å": {"Cu–Ga": 3.55}, "lowest_mixture_of_other_formulas": [{"formula": "CuF3", "space_group": "R-3c", "share_of_atoms": 0.5, "formation_energy_eV_per_atom": -1.662, "structure_is_from": "our own calculations"}, {"formula": "GaF3", "space_group": "R-3c", "share_of_atoms": 0.5, "formation_energy_eV_per_atom": -2.903, "structure_is_from": "the Materials Project"}], "energy_above_that_mixture_meV_per_atom": 21}, "notes_on_the_results": {"notes": ["Through its 6 F, Cu shares corners with 6 Ga. Through its 6 F, Ga shares corners with 6 Cu.", "Without a U, the gap in r²SCAN of a compound with moments on an open d shell can be several times too narrow."]}, "run_times": {"relaxation_and_ground_state": ["r²SCAN single point, 7 runs: from 6 s (8 atoms, 100 k-points, light settings) to 12 s (8 atoms, 432 k-points, spin-polarised) on 4 vCPUs (AMD EPYC), summing to 58 s.", "r²SCAN single point, 3 runs (16 atoms, spin-polarised): from 9 s to 10 s (both of those: 64 k-points, light settings) on 16 vCPUs (AMD EPYC), summing to 28 s.", "r²SCAN relaxation (8 atoms, 100 k-points, spin-polarised, 7 steps): 15 s on 4 vCPUs (AMD EPYC).", "r²SCAN single point with band energies, 3 runs (16 atoms, 256 k-points, spin-polarised): from 8 s (bands at 57 k-points) to 17 s (bands at 78 k-points) on 16 vCPUs (AMD EPYC), summing to 34 s.", "Together these used 21 vCPU-minutes."]}}